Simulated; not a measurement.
{"fragment": "SiCl4", "formula": "SiCl4", "face": "ScSi(010)", "about": "Part of a network of reactions for the thermal atomic layer deposition of ScSi on itself. The slab was cut from the crystal at rev-vdW-DF2's lattice (a = 3.975, b = 9.870, c = 3.658 Å), and is 7.6 Å thick, with its lowest 50% of atoms held and Sc and Si outermost. In rev-vdW-DF2 it had the lowest surface energy of 26 endings of 9 low-index faces that aren't polar, each in its smallest cell, at chemical potentials midway between those of the film's equilibria with its two neighbouring solids. In rev-vdW-DF2's tests of this slab with Cl, CO and an adatom, a finer k-mesh than the energies' moved an energy of adsorption by up to 0.01 eV (0.6%), a wider cell (where the site was the same) by 0.007 eV (0.3%), and more held layers by 0.02 eV (1.1%), where the percentages are of those energies' mean size. Its low work function can bring the program's warning of density in the vacuum, but 7.5 Å more vacuum moved the energies of HN(CH₃)₂, CH₃ and Br by at most 0.001 eV (0.1% of their binding).", "method": "Plane-wave PAW DFT. rev-vdW-DF2 made the structures and vibrations, from starts that learned potentials proposed, and r²SCAN+rVV10, optB88-vdW and RPBE are single points on those structures. optB88-vdW is close kin to rev-vdW-DF2, so their agreement shows little, and RPBE has no dispersion, so it binds large fragments too weakly. A star marks what is adsorbed. Each fragment is alone in its cell on a clean face, where a film that grows is crowded and rough. Energies are electronic, with no zero-point energy unless they say so. The slab is Sc32Si32, with its lowest 32 atoms held, in a cell of 1.16 nm² by 27.5 Å, with a dipole correction. Its k-mesh is 2×2 shifted for structures and 3×3 for energies, which are extrapolated from a Gaussian smearing of 0.2 eV. Each energy had a search for lower electronic states. rev-vdW-DF2's also tested for a magnet, and the other methods have spin only where it found one. Free molecules and solids were relaxed in rev-vdW-DF2 too, in cells and meshes of their own, and each method has one cutoff for them and the slab. Atoms count as bonded within 1.22 times the sum of their covalent radii plus 0.1 Å, and hollows of different stacking aren't told apart. Wavenumbers are with the slab held still, so by the reduced mass the stretch of a bond to one of its atoms is too low, by up to about half where that atom is much the lighter.", "search": "The learned potential PET-MAD relaxed 112 starts, which were made by bringing the free molecule down onto the face, so a form that lies behind a barrier isn't among them. It then tried 96 changes to the lowest. Another learned potential relaxed 144 more starts. DFT relaxed 5 of the proposed structures.", "known_errors": ["Against 9 binding energies of H, O and small molecules on Ru, Rh and Ir, derived from measurements, the mean absolute error was 0.33 eV (29% of the mean size) in rev-vdW-DF2, 0.49 (43%) in r²SCAN+rVV10, 0.33 (29%) in optB88-vdW and 0.29 (25%) in RPBE. In rev-vdW-DF2, all of them were too strong. RPBE's error is mostly that of NH₃ and two alkanes, which it binds too weakly or not at all. In rev-vdW-DF2, 7 differences between them of over 0.2 eV (0.61 on average) were 25% off, and 100% had the right sign. So rev-vdW-DF2 missed our pass mark (0.2 eV and 25%, with differences under 50% off and 85% right in sign). Trends between faces are barely tested. No measured case had a halogen, a precursor or a large ligand, or was on Mo or a compound.", "A random 75 early fragments were searched again, about three times as hard and from another seed. In rev-vdW-DF2 that found a state over 0.1 eV lower (3% of a mean formation energy) in 6 of them, by at most 0.8 eV. The larger ones among them had had about 50 to 65 starts on PET-MAD, where later ones have 112."], "first_starts_that_became_something_else_on_PET-MAD": {"SiCl3* + Cl*": 39, "4 Cl* + Si*": 16, "SiCl2* + 2 Cl*": 16, "SiCl* + 3 Cl*": 15}, "outcome": "No minimum was found in which it stays whole. In rev-vdW-DF2 the lowest of its starts relaxed to SiCl3* + Cl*.", "run_times": ["a search for a fragment's poses with the learned potential PET-MAD (69 atoms): 777 s on 16 vCPUs (AMD EPYC).", "relaxations with a learned potential, and not DFT (69 atoms): 13 s on one shared H100.", "rev-vdW-DF2 relaxation of a slab, 6 runs (64 to 69 atoms): 66 to 422 s each on 16 vCPUs (AMD EPYC, Intel Xeon).", "rev-vdW-DF2 single point on a slab, with a search for lower electronic states, 2 runs (64 atoms): 44 to 457 s each on 16 vCPUs (Intel Xeon).", "r²SCAN+rVV10 single point on a slab, with a search for lower electronic states (64 atoms): 309 s on 16 vCPUs (Intel Xeon).", "optB88-vdW single point on a slab, with a search for lower electronic states (64 atoms): 57 s on 16 vCPUs (Intel Xeon).", "RPBE single point on a slab, with a search for lower electronic states (64 atoms): 38 s on 16 vCPUs (AMD EPYC)."]}